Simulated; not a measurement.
{"formula": "Mg2NbN3", "space_group": "C2/c", "property": "point defect", "of": {"defect": "N vacancy", "site": ["N", "8f", 0.1563, 0.4303, 0.0736]}, "method": {"name": "r²SCAN supercell at one k-point, searched from several starting structures in PBEsol, corrected for its size, and set against HSE06's band edges", "program": "VASP 6.6.1, with our DFT code for the band edges and the permittivity, and pydefect 0.10.1 for the correction", "known_error": "Seven anion vacancies' levels were 0.6 eV from measured ones on average; formation energies were 0.5 eV off for Schottky and Frenkel pairs, nearly all in halides, and a like calculation of neutral oxygen vacancies was 0.8 eV off."}, "notes": ["The remaining notes are on the crystal's structure and ground state.", "The gap in r²SCAN is typically 20 to 30% too narrow, by our tests."], "caution": "Some of these results are doubtful; see the notes after them.", "values": {"host_band_gap_eV": 2.31, "stable_charges": [3, 2, 1, 0], "further_charges_may_be_stable": true, "transition_levels": [{"charges": "+3/+2", "above_valence_band_eV": 0.35, "below_conduction_band_eV": 1.96}, {"charges": "+2/+1", "above_valence_band_eV": 0.93, "below_conduction_band_eV": 1.38}, {"charges": "+1/0", "above_valence_band_eV": null, "below_conduction_band_eV": null}], "formation_energy_with_fermi_level_at_valence_band_top_eV": {"+3": -1.71, "+2": -1.36, "+1": -0.43, "0": null}, "formation_energy_with_fermi_level_in_mid_gap_eV": 0.72, "growth_for_these_energies": {"favours_the_defect": "most", "chemical_potentials_from_elements_at_0_K_eV": {"N": -2.0}, "in_equilibrium_with": ["solid Mg₃N₂ from the Materials Project", "solid MgNb₂N₃ from our own calculations"]}, "opposite_growth": {"chemical_potentials_from_elements_at_0_K_eV": {"N": -1.03}, "in_equilibrium_with": ["N₂ gas at 1000 K and 1 bar"], "adds_to_formation_energy_eV": 0.97}, "unpaired_electrons": {"+3": 0, "+2": 1, "+1": 0}, "capture_of_a_carrier": {"charge_before": 2, "captures": "electron", "zero_phonon_line_eV": 1.38, "relaxation_energy_eV": 0.56, "mean_phonon_energy_meV": 59, "huang_rhys_factor": 9.5, "classical_barrier_to_nonradiative_capture_eV": 0.3, "emission_peak_if_radiative_eV": 0.82, "emission_width_at_300_K_eV": 0.47}}, "structure": {"cell": {"a": 9.485, "b": 6.153, "c": 5.7, "beta": 117.83}, "sites": [["Mg", "8f", 0.1649, 0.0806, 0.0772], ["Nb", "4e", 0, 0.4106, 0.25], ["N", "4e", 0, 0.0995, 0.25], ["N", "8f", 0.1563, 0.4303, 0.0736]], "relaxed_in": "r²SCAN", "starting_structure": "a calculated one from the Materials Project"}, "ground_state": {"method": "r²SCAN", "program": "our DFT code", "energy_above_hull_meV_per_atom": 0, "magnetic_order": "none"}, "notes_on_the_results": {"notes": ["Charges from +3 to +1 were calculated, in a supercell of 72 atoms whose images lie 9.5 Å apart. There, at one mean-value k-point, away from Γ, VASP relaxed seven defect structures with PBEsol, and then, with r²SCAN, the best at each charge that the defect held. A relaxation stops, often at its first step in the second functional, once it is predicted to gain under 4 meV more in the first or 8 meV in the second, and that gain is counted. One that runs out of steps may have up to 50 meV left. The size correction (after Kumagai and Oba) uses a static permittivity of 11 to 76 by axis. Of two sites it is on the one that is lowest at a charge of +3, by 0.12 eV in PBEsol. Its other charges were started only there, and on another site its levels may differ.", "Aligned by the mean electrostatic potential, HSE06's valence-band top lies 0.48 eV below r²SCAN's, and its conduction-band bottom 0.25 eV above r²SCAN's, whose gap is 1.58 eV with the supercell's settings. Unless it is said below, a deep level stays put while those edges move, so its depth changes by that edge's shift.", "The level (+1/0) isn't settled: at a charge of 0, its electron might trap itself in so polar a crystal, and no distortion that would trap it was calculated. It isn't known whether the defect can turn negative.", "At a charge of +3, its 2 nearest Nb (at first 2.00 to 2.15 Å away) move about 0.2 Å outwards, and its 3 nearest Mg (at first 2.13 to 2.23 Å away) move about 0.25 Å outwards. At a charge of +2, with one unpaired electron and 46% of the atoms' spin on one Nb, its 2 nearest Nb (at first 2.00 to 2.15 Å away) move about 0.15 Å outwards, and its 3 nearest Mg (at first 2.13 to 2.23 Å away) move about 0.15 Å outwards. At a charge of +1, its 2 nearest Nb (at first 2.00 to 2.15 Å away) move about 0.05 Å outwards, and its 3 nearest Mg (at first 2.13 to 2.23 Å away) move about 0.05 Å outwards.", "At a charge of +2 the defect can capture an electron from the conduction-band bottom, which frees 1.38 eV. The atoms then move, by 1.5 amu^½ Å in mass-weighted distance, and give 0.56 eV to phonons, so the emission peaks at 0.82 eV. Of that relaxation, 0.24 eV is the correction for the cell's size, mostly for the ions' polarisation beyond it. The motion and its forces are only those within the cell. By the forces that set off that motion, the phonons' mean energy is 59 meV, and so the Huang–Rhys factor is 9.5. That makes the band 0.42 eV wide at half its height in the cold, and 0.47 eV at 300 K. The two states' parabolas cross 0.30 eV up, which is the classical barrier to capture without light. Any error in HSE06's gap passes into these energies. Stiff modes rule the phonons' mean energy, so the Huang–Rhys factor is a lower bound. In our tests in GaN, this method's emission peaks were 0.15 to 0.9 eV too low.", "These further numbers aren't settled. With a calculated band mass of 0.64 free-electron masses, a hydrogen-like model would bind the electron at a charge of 0 by roughly 0.02 eV.", "These numbers aren't settled, and are only for information. With the Fermi level at the valence-band top, the formation energy came out at 1.85 eV or less at a charge of 0. A bound isn't a run's energy, but that of the next charge with a weakly bound carrier added.", "N₂ is taken as no richer than at 1000 K and 1 bar, and all else is at 0 K. With the Fermi level less than 0.68 eV above the valence-band top its energy is below zero, so it would form until it had pushed the Fermi level back.", "The level (+3/+2) lies inside r²SCAN's own valence band, and would leave the gap if it moved with that edge to HSE06's."]}, "run_times": {"this_property": ["Our DFT code, r²SCAN single point (12 atoms, 60 k-points): 6 s on 4 vCPUs (Intel Xeon 6975P-C).", "Our DFT code, HSE06 single point with band energies (12 atoms, 60 k-points, bands at 5 k-points): 46 s on 16 vCPUs (AMD EPYC).", "Our DFT code, r²SCAN single point with band energies (12 atoms, 5×5×5 k-mesh, bands at 4 k-points): 9 s on 4 vCPUs (AMD EPYC).", "Our DFT code, r²SCAN DFPT Γ-point phonons, permittivity and Born charges with their ground state (12 atoms, 105 k-points, further k-points of its own for the field's response): 44 s on 16 vCPUs (Intel Xeon).", "pydefect, finite-size charge corrections, 12 runs: 2 to 4 s each on 4 vCPUs, summing to 39 s.", "Its runs, timed or not, include those on the perfect crystal, and any on an element, but not those behind its hull of competing phases."]}}